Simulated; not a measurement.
{"formula": "ZnGeAs2", "space_group": "I-42d", "property": "point defect", "of": {"defect": "Sb on Ge's site"}, "method": {"name": "r²SCAN supercell at one k-point, searched from several starting structures in PBEsol, corrected for its size, and set against HSE06's band edges", "program": "VASP 6.6.1, with our DFT code for the band edges and the permittivity, and pydefect 0.10.1 for the correction", "known_error": "Twenty donors' levels were 0.15 eV from measured ones on average, but the seven deeper than 0.1 eV were 0.4 off and the worst 1.4; formation energies were 0.5 eV off for Schottky and Frenkel pairs, nearly all in halides, and a like calculation of neutral oxygen vacancies was 0.8 eV off."}, "notes": ["Charges from +1 to −1 were calculated, in a supercell of 48 atoms whose images lie 10.6 Å apart. There, at one k-point, VASP relaxed nine defect structures with PBEsol, and then, with r²SCAN, the best at each charge that the defect held. A relaxation stops, often at its first step in the second functional, once it is predicted to gain under 4 meV more in the first or 8 meV in the second, and that gain is counted. One that runs out of steps may have up to 50 meV left. The size correction (after Kumagai and Oba) uses a static permittivity of 15.0 to 15.5 by axis.", "A DX centre isn't ruled out, since the search has missed that deep state of charge −1 in other such donors. Only the nearest neighbours are listed, so longer bonds may be left out."], "caution": "The crystal's structure or ground state is in some doubt; see the notes after the results.", "structure": {"cell": {"a": 5.672, "c": 11.203}, "sites": [["Zn", "4a", 0, 0, 0], ["Ge", "4b", 0, 0, 0.5], ["As", "8d", 0.2509, 0.25, 0.125]], "relaxed_in": "r²SCAN", "starting_structure": "a measured one from the Crystallography Open Database"}, "values": {"host_band_gap_eV": 1.03, "stable_charges": [1, 0], "further_charges_may_be_stable": true, "transition_levels": [{"charges": "+1/0", "above_valence_band_eV": 1.03, "below_conduction_band_eV": 0.0, "kind": "shallow donor"}], "formation_energy_with_fermi_level_at_valence_band_top_eV": {"+1": 0.23, "0": 1.26, "-1": 2.56}, "formation_energy_with_fermi_level_in_mid_gap_eV": 0.74, "growth_for_these_energies": {"favours_the_defect": "most", "chemical_potentials_from_elements_at_0_K_eV": {"Sb": 0.0, "Ge": -0.24}, "in_equilibrium_with": ["elemental Sb", "solid ZnAs₂ from the Materials Project"]}}, "ground_state": {"method": "r²SCAN", "program": "our DFT code", "energy_above_hull_meV_per_atom": 0, "magnetic_order": "none"}, "notes_on_the_results": {"notes": ["Aligned by the mean electrostatic potential, HSE06's valence-band top lies 0.18 eV below r²SCAN's, and its conduction-band bottom 0.24 eV above r²SCAN's, whose gap is 0.61 eV with the supercell's settings. Unless it is said below, a deep level stays put while those edges move, so its depth changes by that edge's shift.", "The level (+1/0) is shallow: no deeper state of its electron was found by a search that began in PBEsol, and a hydrogen-like model with a calculated band mass of 0.07 free-electron masses binds it by under 0.01 eV. No negative state was found to be stable in the gap (though the crossing (+1/−1) lies only 0.13 eV inside the conduction band).", "At a charge of +1, it has 4 As at 2.60 Å, where Ge had 4 As at 2.44 Å.", "At a charge of −1 it or the atoms near it can rearrange, but the best such structure that was found misses being stable by 0.27 eV where it comes nearest: it has 4 As at 2.65 to 2.73 Å, where Ge had 4 As at 2.44 Å, and lies 0.5 Å off the site.", "The remaining notes are on the crystal's structure and ground state.", "Only estimates put some other structures of this formula higher, so one may still be lower. They rest partly on a stored DFT result in our DFT code's r²SCAN+rVV10, shifted by a fit to the scale of our DFT code's r²SCAN, and partly on a structure that a learned potential relaxed, and DFT didn't.", "At its size, the gap in r²SCAN is typically 20 to 40% too narrow, by our tests, and can be under half the real one."]}, "run_times": {"this_property": ["Our DFT code, r²SCAN single point (8 atoms, 75 k-points): 9 s on 4 vCPUs (AMD EPYC).", "Our DFT code, HSE06 single point with band energies (8 atoms, 75 k-points, bands at 2 k-points): 41 s on 16 vCPUs (AMD EPYC).", "Our DFT code, r²SCAN single point with band energies (8 atoms, 5×5×5 k-mesh, bands at 4 k-points): 22 s on 4 vCPUs (AMD EPYC).", "Our DFT code, r²SCAN DFPT Γ-point phonons, permittivity and Born charges with their ground state (8 atoms, 200 k-points, 4,320-point k-mesh for the field's response in a reduced basis): 29 min on 32 vCPUs (Intel Xeon).", "pydefect, finite-size charge corrections, 12 runs: 2 to 3 s each on 4 vCPUs (AMD EPYC), summing to 30 s.", "Its runs, timed or not, include those on the perfect crystal, and any on an element, but not those behind its hull of competing phases."]}}